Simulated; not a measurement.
{"formula": "PdSbTe", "space_group": "P2_13", "property": "phonon spectrum", "method": {"name": "harmonic phonons by finite displacements in r²SCAN", "program": "The DFT code for the forces and phonopy 4.13 for the interpolation, with our own scripts for the force constants and sums", "known_error": "In our tests on crystals that r²SCAN makes metals without moments, the entropy at 298 K was typically 2% from the measured one and at worst 13% too low (13 crystals), the highest optical frequency at Γ, without any longitudinal shift, typically 4% and at worst 14% (14), and the zone's boundary wasn't tested."}, "notes": ["The force constants are from frozen waves at 4 distinct wavevectors, on a superlattice that is at least 13 Å across.", "The electrons are smeared by 0.15 eV, which weakens any anomaly that comes from the Fermi surface.", "The sums over the modes are given whether or not the crystal survives to each temperature, and leave out anharmonicity, thermal expansion and the electrons' part.", "The k-points can move a metal's low modes far: in our tests a denser mesh raised one by half in one metal, and made a large imaginary one real in another.", "An instability that the Fermi surface causes between the calculated wavevectors could be missed, as could a weak one to a uniform strain.", "The Debye temperature is that of a Debye spectrum with the same mean frequency, and can lie far from the usual one, which rests on the sound waves.", "The dispersion's lines are in the reciprocal axes of the conventional cell, and run from Γ up to the wave that doubles the primitive cell. A point with * is interpolated, which is least sure for the lowest branches, and can make a real mode imaginary.", "The values leave out spin–orbit coupling."], "values": {"has_imaginary_modes": false, "highest_frequency_cm-1": 171, "optical_frequencies_at_gamma_cm-1": [63, 63, 63, 69, 80, 80, 99, 99, 99, 113, 113, 115, 115, 115, 137, 140, 140, 140, 141, 141, 141, 144, 155, 155, 155, 163, 163, 163, 163, 163, 171, 171, 171], "frequencies_at_zone_boundary_cm-1": {"X": [42, 42, 46, 46, 74, 74, 84, 84, 90, 90, 92, 92, 98, 98, 100, 100, 119, 119, 143, 143, 144, 144, 150, 150, 151, 151, 156, 156, 158, 158, 162, 162, 166, 166, 169, 169], "M": [60, 60, 62, 62, 73, 73, 77, 77, 84, 84, 86, 86, 107, 107, 109, 109, 121, 121, 123, 123, 149, 149, 151, 151, 153, 153, 156, 156, 162, 162, 162, 162, 166, 166, 167, 167], "R": [72, 72, 72, 72, 76, 76, 76, 76, 85, 85, 85, 85, 103, 103, 103, 103, 132, 132, 132, 132, 136, 136, 136, 136, 156, 156, 156, 156, 163, 163, 163, 163, 168, 168, 168, 168]}, "dispersion_cm-1": {"(ζ, 0, 0)": {"ζ = 0": [0, 0, 0, 63, 63, 63, 69, 80, 80, 99, 99, 99, 113, 113, 115, 115, 115, 137, 140, 140, 140, 141, 141, 141, 144, 155, 155, 155, 163, 163, 163, 163, 163, 171, 171, 171], "ζ = 1/4*": [22, 24, 50, 57, 65, 66, 74, 79, 83, 89, 95, 96, 105, 106, 110, 116, 118, 126, 139, 140, 143, 145, 145, 147, 148, 154, 156, 156, 160, 161, 161, 164, 165, 169, 169, 170], "ζ = 1/2": [42, 42, 46, 46, 74, 74, 84, 84, 90, 90, 92, 92, 98, 98, 100, 100, 119, 119, 143, 143, 144, 144, 150, 150, 151, 151, 156, 156, 158, 158, 162, 162, 166, 166, 169, 169]}, "(ζ, ζ, 0)": {"ζ = 0": [0, 0, 0, 63, 63, 63, 69, 80, 80, 99, 99, 99, 113, 113, 115, 115, 115, 137, 140, 140, 140, 141, 141, 141, 144, 155, 155, 155, 163, 163, 163, 163, 163, 171, 171, 171], "ζ = 1/4*": [33, 40, 60, 64, 66, 70, 73, 76, 84, 85, 89, 95, 100, 104, 112, 112, 117, 128, 131, 141, 142, 146, 147, 149, 152, 154, 156, 157, 159, 161, 162, 164, 165, 168, 169, 169], "ζ = 1/2": [60, 60, 62, 62, 73, 73, 77, 77, 84, 84, 86, 86, 107, 107, 109, 109, 121, 121, 123, 123, 149, 149, 151, 151, 153, 153, 156, 156, 162, 162, 162, 162, 166, 166, 167, 167]}, "(ζ, ζ, ζ)": {"ζ = 0": [0, 0, 0, 63, 63, 63, 69, 80, 80, 99, 99, 99, 113, 113, 115, 115, 115, 137, 140, 140, 140, 141, 141, 141, 144, 155, 155, 155, 163, 163, 163, 163, 163, 171, 171, 171], "ζ = 1/4*": [45, 46, 65, 68, 69, 69, 78, 80, 81, 86, 86, 88, 103, 103, 104, 114, 116, 131, 132, 133, 142, 146, 147, 148, 153, 155, 156, 157, 161, 161, 161, 164, 166, 166, 168, 169], "ζ = 1/2": [72, 72, 72, 72, 76, 76, 76, 76, 85, 85, 85, 85, 103, 103, 103, 103, 132, 132, 132, 132, 136, 136, 136, 136, 156, 156, 156, 156, 163, 163, 163, 163, 168, 168, 168, 168]}}, "density_of_states": {"bin_width_cm-1": 10, "percent_of_modes": [0, 0, 0, 1, 2, 3, 6, 8, 8, 5, 7, 6, 2, 5, 11, 13, 20, 0]}, "mean_frequency_cm-1": 120, "mean_frequency_by_element_cm-1": {"Pd": 129, "Sb": 119, "Te": 112}, "debye_temperature_of_the_mean_frequency_K": 230, "widest_gap_cm-1": 0, "zero_point_energy_meV_per_atom": 22.3, "vibrational_free_energy_meV_per_atom": {"50 K": 21, "100 K": 16, "200 K": -9, "298 K": -46, "600 K": -203, "1000 K": -472}, "vibrational_entropy_J_per_K_mol_atoms": {"50 K": 5.5, "100 K": 16.2, "200 K": 31.2, "298 K": 40.7, "600 K": 57.9, "1000 K": 70.5}, "isochoric_heat_capacity_J_per_K_mol_atoms": {"50 K": 10.7, "100 K": 19.3, "200 K": 23.3, "298 K": 24.2, "600 K": 24.8, "1000 K": 24.9}, "isochoric_specific_heat_at_298_K_J_per_g_K": 0.204, "mean_on_site_force_constant_N_per_m": {"Pd": 113, "Sb": 113, "Te": 104}, "rms_displacement_along_one_axis_at_298_K_Å": {"Pd": 0.086, "Sb": 0.089, "Te": 0.088}, "rms_displacement_along_one_axis_at_0_K_Å": {"Pd": 0.038, "Sb": 0.037, "Te": 0.037}}, "structure": {"cell": {"a": 6.61}, "sites": [["Pd", "4a", 0.2453, 0.2453, 0.2453], ["Sb", "4a", 0.6239, 0.6239, 0.6239], ["Te", "4a", 0.8753, 0.8753, 0.8753]], "relaxed_in": "r²SCAN", "starting_structure": "a measured one from the Crystallography Open Database"}, "ground_state": {"method": "r²SCAN", "program": "dft", "energy_above_hull_meV_per_atom": 0, "magnetic_order": "none"}, "notes_on_the_results": {"notes": ["The zone's boundary is listed only where a wave doubles the cell. The softest mode there has 39% of its kinetic energy on Sb, 37% on Te and 24% on Pd, and moves the atoms mostly across the wavevector.", "The spectrum has no gap wider than 6 cm⁻¹."]}, "run_times": {"this_property": ["r²SCAN single point (12 atoms, 432 k-points): 46 s on 4 vCPUs (AMD EPYC).", "r²SCAN single point, 27 runs: from 46 s (12 atoms, 432 k-points) to 3.2 min (24 atoms, 216 k-points) on 16 vCPUs, summing to 48 min.", "phonopy, phonon spectrum and thermal properties from given force constants (12 atoms): 2 s on 4 vCPUs (AMD EPYC).", "phonopy, phonon density of states from given force constants (12 atoms): 2 s on 4 vCPUs (AMD EPYC).", "phonopy, phonon dispersion from given force constants (12 atoms): 2 s on 4 vCPUs (AMD EPYC).", "Together these used 13 vCPU-hours."]}}